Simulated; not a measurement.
{"formula": "CaSeF6", "space_group": "R-3", "property": "Seebeck coefficient against doping and temperature", "of": {"carriers": "electrons"}, "method": {"name": "Boltzmann equation at a constant relaxation time, on HSE06's bands with spin–orbit coupling, as our own script fitted them to its levels and r²SCAN's", "program": "The DFT code and BoltzTraP2 26.3.1", "known_error": "In our only tests with gaps over 1 eV in r²SCAN, on three oxides and TiCoSb, whose gaps reach 2.2 eV, it fell short of all 14 measured coefficients, typically by a third."}, "notes": ["BoltzTraP2 interpolated the bands from 80 k-points that symmetry leaves distinct, and misses further points near the edges by about 1 meV.", "Each mass is that of one parabolic band with as many electrons and the same conductivity or Seebeck coefficient.", "The values without an axis are for grains of all orientations side by side.", "While one sign of carrier conducts, the coefficient depends on how the relaxation time changes with energy, and not on its length. The second set of values has scattering in proportion to the density of states, which in doped crystals missed measurements by more, nearly always falling short, and sometimes had the wrong sign.", "Doping only moves the Fermi level in the static crystal's bands, which is crude at 10²¹ per cm³. Phonon drag and polarons are left out, and whether the crystal can be so doped or so heated isn't calculated.", "The remaining notes are on the crystal's structure and ground state.", "The gap of a halide in r²SCAN is typically 25 to 35% too narrow, by our tests."], "caution": "Some of these results are doubtful; see the notes after them.", "structure": {"cell": {"a": 5.38, "c": 14.779}, "sites": [["Ca", "3a", 0, 0, 0], ["Se", "3b", 0, 0, 0.5], ["F", "18f", 0.03, 0.385, 0.2432]], "relaxed_in": "r²SCAN", "starting_structure": "a calculated one, made by putting other elements into a structure from the Materials Project or the Crystallography Open Database and relaxing it with the learned potential PET-OMat"}, "values": {"net_doping_per_cm3": [1e+18, 1e+19, 1e+20, 1e+21], "seebeck_coefficient_microvolt_per_K": {"300 K": [-713, -515, -320, -146], "600 K": [-794, -595, -397, -202], "900 K": [-821, -622, -424, -225]}, "seebeck_coefficient_with_scattering_by_density_of_states_microvolt_per_K": {"300 K": [-635, -437, -242, -73], "600 K": [-735, -537, -340, -151], "900 K": [-785, -586, -388, -194]}, "seebeck_coefficient_by_axis_microvolt_per_K": {"a": {"300 K": [-713, -515, -320, -146], "600 K": [-793, -595, -397, -201], "900 K": [-820, -622, -424, -224]}, "c": {"300 K": [-714, -515, -320, -147], "600 K": [-794, -596, -398, -203], "900 K": [-822, -623, -425, -225]}}, "conductivity_over_relaxation_time_1e18_per_ohm_m_s": {"300 K": [0.0091, 0.091, 0.9, 7.6], "600 K": [0.0058, 0.058, 0.57, 5.2], "900 K": [0.0041, 0.041, 0.41, 3.8]}, "conductivity_over_relaxation_time_by_axis_1e18_per_ohm_m_s": {"a": {"300 K": [0.0086, 0.086, 0.84, 7.2], "600 K": [0.0054, 0.054, 0.54, 4.9], "900 K": [0.0039, 0.039, 0.38, 3.6]}, "c": {"300 K": [0.01, 0.1, 1.0, 8.6], "600 K": [0.0066, 0.066, 0.65, 5.9], "900 K": [0.0047, 0.047, 0.46, 4.3]}}, "fermi_level_above_the_conduction_band_bottom_eV": {"300 K": [-0.15, -0.09, -0.03, 0.05], "600 K": [-0.37, -0.25, -0.13, 0.0], "900 K": [-0.61, -0.43, -0.25, -0.06]}, "conductivity_mass_in_electron_masses": {"300 K": [3.1, 3.1, 3.1, 3.7], "600 K": [4.8, 4.8, 4.9, 5.4], "900 K": [6.8, 6.8, 6.9, 7.4]}, "seebeck_mass_in_electron_masses": {"300 K": [5.5, 5.5, 5.5, 5.9], "600 K": [5.1, 5.1, 5.1, 4.9], "900 K": [4.2, 4.2, 4.2, 4.0]}, "highest_power_factor_over_relaxation_time_1e10_W_per_m_K2_s": {"300 K": 16, "600 K": 21, "900 K": 19}, "doping_at_that_power_factor_per_cm3": {"300 K": 9e+20, "600 K": 1e+21, "900 K": 1e+21}, "seebeck_coefficient_at_that_power_factor_microvolt_per_K": {"300 K": -154, "600 K": -202, "900 K": -225}, "gap_of_these_bands_eV": 5.85}, "ground_state": {"method": "r²SCAN", "program": "dft", "energy_above_hull_meV_per_atom": 114, "magnetic_order": "none"}, "notes_on_the_results": {"notes": ["The bands are r²SCAN's, corrected by a fit to HSE06's own levels at 51 k-points. Near the edges the fit misses a point that is left out of it by about 1 meV, on average.", "The bands have a gap of 5.85 eV, against a gap of 4.84 eV in r²SCAN with spin–orbit coupling.", "Within 0.3 eV of their bottom, the conduction bands have minima at the zone-boundary point k = (0.5, 0, 0.5) (3 valleys) and at the zone-boundary point k = (0, 0, 1.5) (one valley, 0.07 eV higher). Here k is in the reciprocal axes of the conventional cell. Valleys with a barrier of under 15 meV between them count as one.", "The highest power factor is sought among the dopings of 10¹⁷ to 10²¹ per cm³ that give the coefficient the carriers' own sign, and leave the Fermi level within 0.5 eV of the gap. At 600 and 900 K it is still rising at one of those limits."]}, "run_times": {"this_property": ["r²SCAN+SOC single point with band energies, 2 runs (8 atoms, 98 k-points): 13 s (bands at 60 k-points) and 15 s (bands at 48 k-points) on 16 vCPUs (Intel Xeon).", "r²SCAN+SOC single point with band energies (8 atoms, 98 k-points, bands at 10 k-points): 18 s on 4 vCPUs (Intel Xeon).", "Gaussian-process model of a hybrid's correction to the bands, 3 runs: 1 s each on 4 vCPUs (AMD EPYC), summing to 3 s.", "HSE06+SOC single point with band energies, 2 runs (8 atoms, 50 k-points, light settings): 97 s (bands at 23 k-points) and 1.8 min (bands at 18 k-points) on 16 vCPUs (Intel Xeon).", "BoltzTraP2, band interpolation and Boltzmann transport (8 atoms, 4 bands, 80 irreducible k-points): 5 s on 4 vCPUs (AMD EPYC).", "BoltzTraP2, band interpolation and search for valleys (8 atoms, 4 bands, 80 irreducible k-points): 2 s on 4 vCPUs (AMD EPYC).", "Together these used 65 vCPU-minutes."]}}